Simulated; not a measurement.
{"formula": "TbPd2Sn", "space_group": "Fm-3m", "property": "Mössbauer parameters", "of": {"nucleus": "119Sn"}, "method": {"name": "r²SCAN", "program": "our DFT code", "known_error": "In our tests its isomer shifts missed 27 measured ones by 0.12 mm/s on average, and its splittings were typically a quarter off, and too large for tin(II)."}, "notes": ["The parameters are for atoms at rest. Velocities are for the γ ray of 23.87 keV.", "The isomer shift is against CaSnO₃ or SnO₂, from the density at the nucleus by a straight line that is fitted to the measured shifts of 27 sites. How well it ranks similar crystals hasn't been tested. Any hyperfine field from the 4f moments of Tb is left out.", "The values leave out spin–orbit coupling.", "The remaining notes are on the crystal's structure and ground state.", "A real form can lie above another if it is made at high pressure or temperature. DFT can also misrank two forms, as r²SCAN puts rutile above anatase, and hcp Co above bcc.", "Tb is calculated as trivalent, with its 4f electrons held in the core, so their moment and levels are left out. Its PAW file is pslibrary's, regenerated with an added f projector that was set by agreement with VASP.", "The ground state's values with spin–orbit coupling are our DFT code's without it, plus the changes that VASP finds in r²SCAN, since our DFT code can't add it with our PAW files that hold 4f electrons in the core."], "caution": "The crystal's structure or ground state is in some doubt; see the notes after the results.", "structure": {"cell": {"a": 6.756}, "sites": [["Tb", "4a", 0, 0, 0], ["Pd", "8c", 0.25, 0.25, 0.25], ["Sn", "4b", 0.5, 0.5, 0.5]], "relaxed_in": "r²SCAN", "starting_structure": "a measured one from the Crystallography Open Database"}, "values": {"sites": {"Sn": {"isomer_shift_mm_per_s": 1.58, "quadrupole_splitting_mm_per_s": 0}}}, "ground_state": {"method": "r²SCAN", "program": "our DFT code", "energy_above_hull_meV_per_atom": 22, "magnetic_order_without_4f_moments": "none"}, "notes_on_the_results": {"notes": ["By Löwdin's projections, Sn's valence shell holds 1.34 s and 3.00 p electrons. These counts move charge from anions to cations, so they compare only between sites with like neighbours, and to about 0.03 electron. In a few test crystals an s electron was worth about +3.6 mm/s of shift, and a p electron −0.4.", "The remaining notes are on the crystal's structure and ground state.", "The crystal lies 22 meV per atom above another structure of this formula, one built by analogy with a form of TbPt₂Sn, in space group P6_3/mmc."]}, "run_times": {"this_property": ["Our DFT code, r²SCAN single point with electric field gradients, 2 runs (4 atoms): 17 s (17×17×17 k-mesh) and 22 s (24×24×24 k-mesh) on 4 vCPUs (AMD EPYC).", "Our DFT code, r²SCAN single point (4 atoms, 14×14×14 k-mesh): 9 s on 4 vCPUs (AMD EPYC).", "Together these used 3.2 vCPU-minutes."]}}